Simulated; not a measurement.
{"formula": "BiGaTe3", "space_group": "P2_1/m", "property": "electric field gradients and quadrupole couplings", "method": {"name": "r²SCAN+rVV10", "program": "dft", "known_error": "In our tests on 74 crystals, 83 quadrupole couplings of various elements lay typically 10% from the measured ones, and within 25% four times in five, though small ones can be far off."}, "notes": ["The gradients are for atoms at rest. Vzz is the tensor's principal value of largest size. A coupling is the size of eQVzz/h, for the isotope's tabulated quadrupole moment Q (Stone, IAEA, INDC(NDS)-0833, 2021, and for Bi arXiv:2503.19488). A site's number counts its element's sites in the structure's order. The gradients are calculated with harder PAW data than usual, which can change the gradients at elements other than Bi by about a tenth.", "Spin–orbit coupling is left out, which can move the gradients at and beside Bi and Te. In our tests it moved some heavy elements' by next to nothing, and Bi's in Bi₂Se₃ by over half.", "The remaining notes are on the crystal's structure and ground state.", "Without spin–orbit coupling, the gap in r²SCAN+rVV10 of a compound of Pb, Bi or Po can be far wider than the real one, as it is in PbTe and Bi₂Te₃.", "With spin–orbit coupling a gap in r²SCAN+rVV10 is usually too narrow, so it needn't be nearer the real one than the gap without."], "caution": "Some of these results are doubtful; see the notes after them.", "structure": {"cell": {"a": 8.191, "b": 4.143, "c": 10.774, "beta": 92.12}, "sites": [["Bi", "2e", 0.2087, 0.25, 0.0696], ["Ga", "2e", 0.4518, 0.25, 0.6191], ["Te", "2e", 0.0113, 0.25, 0.8165], ["Te", "2e", 0.5032, 0.25, 0.853], ["Te", "2e", 0.7176, 0.25, 0.4783]], "relaxed_in": "r²SCAN+rVV10", "starting_structure": "a calculated one from the Alexandria database"}, "values": {"sites": {"Bi": {"Vzz_1e21_V_per_m2": 8.53, "asymmetry": 0.97, "Vzz_axis": "towards a neighbouring Te", "isotope": "209Bi", "quadrupole_coupling_size_MHz": 87.1, "highest_NQR_line_MHz": 13.4}, "Ga": {"Vzz_1e21_V_per_m2": -4.62, "asymmetry": 0.05, "isotope": "69Ga", "quadrupole_coupling_size_MHz": 19.1, "highest_NQR_line_MHz": 9.56}, "Te1": {"Vzz_1e21_V_per_m2": -7.11, "asymmetry": 0.41}, "Te2": {"Vzz_1e21_V_per_m2": 31.5, "asymmetry": 0.51}, "Te3": {"Vzz_1e21_V_per_m2": -10.7, "asymmetry": 0.99}}}, "ground_state": {"method": "r²SCAN+rVV10", "program": "dft", "energy_above_hull_meV_per_atom": 110, "magnetic_order": "none"}, "notes_on_the_results": {"notes": ["By Löwdin's projections, Bi's p orbital along the axis of Vzz holds 0.84 electrons, and the two across it 0.86 each on average. These counts move charge from anions to cations, so they compare only between sites with like neighbours, and to about 0.03 electron. In our tests an imbalance of under 0.2 electron followed the gradient poorly.", "Where the asymmetry is near 1, Vzz's sign and axis say little.", "The remaining notes are on the crystal's structure and ground state.", "Spin–orbit coupling takes the ground state's density of states at the Fermi level from 0.00 to 0.07 per eV per atom."]}, "run_times": {"this_property": ["r²SCAN+rVV10 single point with electric field gradients (10 atoms, 120 k-points, 800 eV cutoff): 39 s on 16 vCPUs (AMD EPYC).", "r²SCAN+rVV10 single point (10 atoms, 120 k-points): 15 s on 16 vCPUs (AMD EPYC).", "Together these used 14 vCPU-minutes."]}}